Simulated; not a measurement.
{"formula": "Ba4PdPt", "space_group": "C2/c", "property": "plasma frequency and Fermi velocity", "method": {"name": "r²SCAN+rVV10", "program": "The DFT code and BoltzTraP2 26.3.1", "known_error": "In our tests on 28 metals, its plasma frequencies missed the measured ones by 13% in the median and were mostly too high, most of all in the magnets Fe and FeSn, at 1.7 and 2.6 times the measured."}, "notes": ["BoltzTraP2 interpolated the bands from 2206 irreducible k-points. The sums over the Fermi surface are at 300 K, without spin–orbit coupling. The plasma frequency is Drude's, unscreened. All electrons are taken to have one mean free path λ, which isn't calculated. Correlations that make electrons heavier are left out.", "These are the figures of the magnetic order that is given, and can change much with that order."], "caution": "The crystal's structure or ground state is in some doubt; see the notes after the results.", "structure": {"cell": {"a": 9.17, "b": 18.113, "c": 7.819, "beta": 125.89}, "sites": [["Ba", "8f", 0.2461, 0.0522, 0.2458], ["Ba", "8f", 0.2471, 0.1824, 0.7501], ["Pd", "4e", 0, 0.4289, 0.25], ["Pt", "4e", 0, 0.9298, 0.25]], "relaxed_in": "r²SCAN+rVV10", "starting_structure": "a calculated one from the Alexandria database"}, "values": {"plasma_frequency_eV": 2.19, "rms_fermi_velocity_1e5_m_per_s": 4.0, "resistivity_times_mean_free_path_1e-16_ohm_m2": 43.0, "lowest_plasma_frequency_eV": 1.81, "highest_plasma_frequency_eV": 2.39, "resistivity_times_mean_free_path_along_best_axis_1e-16_ohm_m2": 36.9, "resistivity_times_mean_free_path_along_worst_axis_1e-16_ohm_m2": 59.3, "spin_polarisation_of_current_percent": -4}, "ground_state": {"method": "r²SCAN+rVV10", "program": "dft", "energy_above_hull_meV_per_atom": 30, "magnetic_order": "ferromagnetic", "kind_of_order_is_decided_in_this_method": false}, "notes_on_the_results": {"notes": ["The plasma frequency is 2.39 eV at 16° from a, 2.33 at 16° from the normal to the ab plane and 1.81 along b, with a root mean square of 2.19.", "The resistivity times λ is 36.9 × 10⁻¹⁶ Ω m² at 19° from a, 38.6 at 19° from the normal to the ab plane and 59.3 along b, with a harmonic mean of 43.0.", "The mean plasma frequency is 1.52 eV for the majority spin and 1.58 eV for the minority spin, which add in squares. In these sums the two spins have 0.25 and 0.25 states per eV and atom, with root-mean-square velocities of 3.92 and 4.08 × 10⁵ m/s. With one relaxation time, the current's spin polarisation is 4%, in favour of the minority spin.", "The remaining notes are on the crystal's structure and ground state.", "Another structure of this formula, one from Alexandria in space group C2/m, lies 25 meV per atom below the crystal.", "The magnetic order is undecided, since no order with opposed spins was tried. DFT often gives a metal weak moments that the real one lacks, so this one's may not be real."]}, "run_times": {"this_property": ["r²SCAN+rVV10 single point with band energies, 13 runs (12 atoms, 189 k-points, spin-polarised): from 45 s (bands at 48 k-points) to 4.2 min (bands at 552 k-points) on 16 vCPUs, summing to 26 min.", "BoltzTraP2, band interpolation and Boltzmann transport, 5 runs (12 atoms): from 3 s (13 bands, 48 irreducible k-points) to 23 s (15 bands, 2,206 irreducible k-points) on 4 vCPUs (AMD EPYC), summing to 39 s.", "Together these used 7.1 vCPU-hours."]}}